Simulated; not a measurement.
{"formula": "Zr10Sn7", "space_group": "P-31m", "property": "plasma frequency and Fermi velocity", "method": {"name": "r²SCAN", "program": "The DFT code and BoltzTraP2 26.3.1", "known_error": "In our tests on 28 metals, its plasma frequencies missed the measured ones by 13% in the median and were mostly too high, most of all in the magnets Fe and FeSn, at 1.7 and 2.6 times the measured."}, "notes": ["BoltzTraP2 interpolated the bands from 1323 irreducible k-points. The sums over the Fermi surface are at 300 K, without spin–orbit coupling. The plasma frequency is Drude's, unscreened. All electrons are taken to have one mean free path λ, which isn't calculated. Correlations that make electrons heavier are left out."], "structure": {"cell": {"a": 8.666, "c": 5.933}, "sites": [["Zr", "2c", "1/3", "2/3", 0], ["Zr", "2d", "1/3", "2/3", 0.5], ["Zr", "6k", 0.2682, 0, 0.2669], ["Sn", "1a", 0, 0, 0], ["Sn", "6k", 0.3871, 0, 0.7567]], "relaxed_in": "r²SCAN", "starting_structure": "a calculated one from the Materials Project"}, "values": {"plasma_frequency_eV": 2.17, "rms_fermi_velocity_1e5_m_per_s": 2.74, "resistivity_times_mean_free_path_1e-16_ohm_m2": 30.8, "lowest_plasma_frequency_eV": 1.6, "highest_plasma_frequency_eV": 2.99, "resistivity_times_mean_free_path_along_best_axis_1e-16_ohm_m2": 17.7, "resistivity_times_mean_free_path_along_worst_axis_1e-16_ohm_m2": 49.1}, "ground_state": {"method": "r²SCAN", "program": "dft", "energy_above_hull_meV_per_atom": 4, "magnetic_order": "none"}, "notes_on_the_results": {"notes": ["The plasma frequency is 1.60 eV in the ab plane and 2.99 along c, with a root mean square of 2.17. On their own k-mesh, these sums have 0.54 states per eV and atom at the Fermi level.", "The resistivity times λ is 49.1 × 10⁻¹⁶ Ω m² in the ab plane and 17.7 along c, with a harmonic mean of 30.8."]}, "run_times": {"this_property": ["r²SCAN single point with band energies, 9 runs (17 atoms, 175 k-points): from 16 s (bands at 42 k-points) to 92 s (bands at 1,323 k-points) on 16 vCPUs (AMD EPYC), summing to 5.8 min.", "BoltzTraP2, band interpolation and Boltzmann transport, 5 runs (17 atoms, 9 bands): from 2 s (42 irreducible k-points) to 13 s (1,323 irreducible k-points) on 4 vCPUs (AMD EPYC), summing to 24 s.", "Together these used 94 vCPU-minutes."]}}